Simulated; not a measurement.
{"step": "CH3O* → CH3* + O*", "face": "Ni(111)", "about": "Part of a network of reactions for the thermal atomic layer deposition of Ni on itself. The slab was cut from the crystal at rev-vdW-DF2's lattice (a = 3.497 Å), and is 6.1 Å thick, with its lowest 50% of atoms held. It's a magnet in rev-vdW-DF2, with up to 0.7 μB on an atom, and the learned potentials that proposed its structures take no spin. In rev-vdW-DF2's tests of this slab with Cl, CO and an adatom, a finer k-mesh than the energies' moved an energy of adsorption by up to 0.01 eV (0.8%), a wider cell (where the site was the same) by 0.007 eV (0.4%), and more held layers by 0.01 eV (0.6%), where the percentages are of those energies' mean size. r²SCAN+rVV10 makes the clean slab a stronger magnet than rev-vdW-DF2 does (0.81 μB an atom against 0.65), and can stand apart on it: counted from CH₄ and H₂, it puts a C atom 0.48 eV higher, against at most 0.13 on the pure metals without spin.", "method": "Plane-wave PAW DFT in our DFT code. rev-vdW-DF2 made the structures and vibrations, from starts that learned potentials proposed, and r²SCAN+rVV10, optB88-vdW and RPBE are single points on those structures. optB88-vdW is close kin to rev-vdW-DF2, so their agreement shows little, and RPBE has no dispersion, so it binds large fragments too weakly. A star marks what is adsorbed. Each fragment is alone in its cell on a clean face, where a film that grows is crowded and rough. Energies are electronic, with no zero-point energy unless they say so. The slab is Ni64, with its lowest 32 atoms held, in a cell of 0.85 nm² by 22.5 Å, with a dipole correction. Its k-mesh is 2×2 shifted for structures and 3×3 shifted for energies, which are extrapolated from a Gaussian smearing of 0.2 eV. Each energy had a search for lower electronic states. rev-vdW-DF2's also tested for a magnet, and the other methods have spin only where it found one. Wavenumbers are with the slab held still, so by the reduced mass the stretch of a bond to one of its atoms is too low, by up to about half where that atom is much the lighter. Reactants and products are each at their lowest found, and apart, from runs that aren't among those timed here. Atoms count as bonded within 1.22 times the sum of their covalent radii plus 0.1 Å, and hollows of different stacking aren't told apart.", "search": "The learned potential PET-MAD began 18 scans and 40 guesses with the bonds half made, and refined the lowest, which it also tried at 24 other places. Another learned potential climbed from 32 copies of the lowest tops. DFT tried 3 of the lowest paths, and a lower one may exist. Moves between sites and conformers are taken to be faster than the step. One calculator jumped between all these structures, which is the likely cause of any warning on its trajectory's energy.", "known_errors": ["Against 15 barriers of small molecules on Ru, Rh, Ir and NiAl, derived from measurements (three are those of functionals that match molecular beams, one of them RPBE), the mean absolute error was 0.41 eV (46% of the mean size) in rev-vdW-DF2, 0.50 (55%) in r²SCAN+rVV10, 0.35 (39%) in optB88-vdW and 0.16 (18%) in RPBE. On average rev-vdW-DF2 put the 7 from the gas 0.56 eV (77%) too low, the 5 splittings on the surface 0.29 eV (31%) too low and the 3 recombinations 0.28 eV (22%) too high. In rev-vdW-DF2, 29 differences between them of over 0.2 eV (0.87 on average) were 58% off, and 86% had the right sign. So rev-vdW-DF2 missed our pass mark (0.2 eV and 25%, with differences under 50% off and 85% right in sign). RPBE met it. Trends between faces are barely tested. No measured case had a halogen, a precursor or a large ligand, or was on Mo or a silicide.", "A random 162 steps were searched again on PET-MAD alone, about three times as hard and from another seed. In rev-vdW-DF2 its top was over 0.1 eV lower (about 14% of a typical barrier) in 24, and that much higher in 11. Only 10 of the lower ones were converged saddles that lead to the products, and those were at most 0.5 eV lower.", "As a test of the program alone, VASP made r²SCAN+rVV10 single points on the same structures for 1099 steps of smaller fragments without spin. Its barriers differed from our DFT code's by a mean 0.004 eV (0.6% of their mean size), and by at most 0.03."], "outcome": "The top is a saddle that was converged on DFT's forces, with a negative curvature along its mode. DFT relaxations from its two sides gave the structures before and after it. Those could stop at 0.05 eV/Å, so either may be a shelf and no true minimum.", "top_above_the_reactants_eV": {"rev-vdW-DF2": 1.29, "r²SCAN+rVV10": 1.55, "optB88-vdW": 1.31, "RPBE": 1.37, "range": "0.26 eV, 19% of their mean size (0.26 eV without RPBE)"}, "reaction_energy_eV": {"rev-vdW-DF2": -0.32, "r²SCAN+rVV10": -0.28, "optB88-vdW": -0.22, "RPBE": -0.12, "range": "0.20 eV, 85% of their mean size (0.10 eV without RPBE)", "signs": "agree"}, "rates": {"about": "By transition-state theory, at kT/h over the highest in free energy of the top and the two sides, with no tunnelling, diffusion or count of equivalent paths. Where two fragments meet, a constant is per site, and is to be multiplied by both coverages. The adsorbate's atoms vibrate harmonically on a rigid slab, with imaginary modes and those under 50 cm⁻¹ raised to that, which understates the entropy of what is loosely bound.", "°C": [200, 300, 400], "forward": {"rev-vdW-DF2_zero_point_change_to_the_top_eV": -0.1, "rev-vdW-DF2_prefactor_over_the_top_at_300_°C_per_s": "5.2e+12", "log10_rate_constant_per_s": {"rev-vdW-DF2": [0.0, 2.3, 3.9], "r²SCAN+rVV10": [-2.7, 0.0, 2.0], "optB88-vdW": [-0.2, 2.1, 3.8], "RPBE": [-0.9, 1.6, 3.3], "range": [2.7, 2.3, 1.9], "range_without_RPBE": [2.7, 2.3, 1.9]}}, "backward": {"rev-vdW-DF2_zero_point_change_to_the_top_eV": 0.04, "rev-vdW-DF2_prefactor_over_the_top_at_300_°C_per_s": "2.3e+13", "log10_rate_constant_per_s": {"rev-vdW-DF2": [-4.3, -1.1, 1.0], "r²SCAN+rVV10": [-6.6, -3.1, -0.6], "optB88-vdW": [-3.4, -0.4, 1.7], "RPBE": [-3.0, -0.1, 1.9], "range": [3.6, 3.0, 2.5], "range_without_RPBE": [3.2, 2.7, 2.3]}}}, "in_rev-vdW-DF2": {"apart": {"CH3O*": "O to 3 Ni", "CH3*": "C to 3 Ni", "O*": "O to 3 Ni"}, "along_the_path": {"before": {"eV_against_the_top_on_the_structures_mesh": -1.25, "parting_C1–O5_Å": 1.44, "bonded": "O to 3 Ni"}, "top": {"eV_against_the_top_on_the_structures_mesh": 0.0, "parting_C1–O5_Å": 1.88, "bonded": "C to 1 Ni; O to 3 Ni"}, "after": {"eV_against_the_top_on_the_structures_mesh": -1.29, "parting_C1–O5_Å": 2.89, "bonded": "C to 2 Ni; O to 3 Ni"}}, "at_the_top": {"bonds_to_the_slab_Å": {"C1–Ni(s)": [2.22], "O5–Ni(s)": [1.88, 1.88, 1.88]}, "own_bonds_Å": {"C1–H2": 1.1, "C1–H3": 1.09, "C1–H4": 1.09}, "bader_charge_e": -0.62, "bader_charges_e": {"C1": 0.02, "H2": 0.06, "H3": 0.07, "H4": 0.07, "O5": -0.83}, "work_function_eV": {"clean": 5.33, "with_it": 4.78}, "d_band_centre_of_the_bonded_atoms_when_clean_eV": -1.46, "moment_of_the_cell_μB": {"clean": 41.45, "with_it": 41.13}, "largest_move_of_a_slab_atom_Å": 0.23, "wavenumbers_cm-1": "503i 102 175 227 278 370 419 716 849 1126 1354 1373 2875 3069 3153", "structure_Å": "C1 0.00 0.00 2.44; H2 0.94 0.53 2.19; H3 0.18 -0.96 2.92; H4 -0.74 0.64 2.92; O5 -1.27 -0.72 1.25; Ni(s) 0.09 0.06 0.22; Ni(s) -1.19 -2.17 0.06; Ni(s) -2.48 0.07 0.06"}}, "run_times": ["a search for a fragment's poses with the learned potential PET-MAD (69 atoms): 160 s on 16 vCPUs (Intel Xeon).", "a search for a step's saddles with the learned potential PET-MAD (69 atoms): 1,373 s on 16 vCPUs (Intel Xeon).", "rev-vdW-DF2 search for a saddle and its ends in our DFT code, with the learned potential PET-MAD choosing the steps (69 atoms): 1,976 s on 16 vCPUs (Intel Xeon).", "rev-vdW-DF2 relaxation of a slab in our DFT code (64 atoms): 78 s on 16 vCPUs (AMD EPYC).", "rev-vdW-DF2 single point on a slab in our DFT code, with a search for lower electronic states, 3 runs (64 to 69 atoms): 145 to 395 s each on 16 vCPUs (AMD EPYC, Intel Xeon).", "r²SCAN+rVV10 single point on a slab in our DFT code, with a search for lower electronic states, 2 runs (64 to 69 atoms): 432 to 550 s each on 16 vCPUs (AMD EPYC, Intel Xeon).", "optB88-vdW single point on a slab in our DFT code, with a search for lower electronic states, 2 runs (64 to 69 atoms): 158 to 172 s each on 16 vCPUs (AMD EPYC).", "RPBE single point on a slab in our DFT code, with a search for lower electronic states, 2 runs (64 to 69 atoms): 115 to 316 s each on 16 vCPUs (AMD EPYC, Intel Xeon).", "searches for saddles and their ends with a learned potential, and not DFT (69 atoms): 24 s on one shared H100.", "rev-vdW-DF2 force constants of an adsorbate by finite differences in our DFT code (69 atoms): 603 s on 16 vCPUs (AMD EPYC)."]}